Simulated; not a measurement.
{"formula": "BaZrO3", "space_group": "Pm-3m", "property": "the optical frequencies, with the atoms that move in each", "method": {"name": "lattice dynamics at Γ, starting from the crystal as relaxed in r²SCAN+rVV10", "program": "our DFT code", "run_in": "r²SCAN+rVV10", "as_run": ["Our DFT code calculated the vibrations at Γ from displacements in r²SCAN+rVV10, for the relaxed crystal."], "in_general": "The harmonic frequencies at the zone centre of the primitive cell are calculated in the ground state's own method and magnetic order, for a metal or an insulator. They leave out the longitudinal shift, anharmonicity and the rest of the zone, so they can't show that a crystal is stable. Against 15 or more crystals' measurements, r²SCAN's and HSE06's highest frequency was typically 2 or 3% off, more if soft. Our DFT code gives the force constants, or VASP the forces on displaced atoms, from which our own scripts take them. The scripts impose the crystal's symmetry and the acoustic sum rule, and find the modes."}, "notes": ["Our DFT code calculated the vibrations at Γ from displacements in r²SCAN+rVV10, for the relaxed crystal."], "values": {"lowest_optical_vibration_at_Γ_in_cm⁻¹": 109, "highest_vibration_at_Γ_without_the_longitudinal_shift_in_cm⁻¹": 508}, "structure": {"cell": {"a": 4.193}, "sites": [["Ba", "1a", 0, 0, 0], ["Zr", "1b", 0.5, 0.5, 0.5], ["O", "3c", 0, 0.5, 0.5]], "relaxed_in": "r²SCAN+rVV10", "starting_structure": "a measured one from the Crystallography Open Database"}, "notes_on_the_results": {"notes": ["Optical vibrations at Γ in cm⁻¹, each with the element that has the largest share of its kinetic energy: 109 (×3, 45% Ba), 197 (×3, 100% O), 201 (×3, 53% Zr), 508 (×3, 98% O). In a polar crystal these are the transverse frequencies.", "Each element's frequency in cm⁻¹, if one of its atoms moved in every primitive cell, all in step, with the other atoms held, as a root mean square over sites and directions: Ba 88, Zr 163 and O 324. The root mean square of all the frequencies at Γ, with the three acoustic ones as zero, is 264 cm⁻¹."]}, "run_times": {"this_calculation": ["Our DFT code, r²SCAN+rVV10 finite-difference Γ-point phonons with their ground state (5 atoms, 128 k-points): 40 s on 4 vCPUs (Intel Xeon)."]}}